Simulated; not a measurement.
{"material": "AgMg(110) on OsB₂(210) (ruthenium diboride structure)", "family": "metal films on borides", "design": {"metal": "AgMg(110)", "substrate": "OsB2(210)"}, "interface": "AgMg(110) on OsB₂(210) (ruthenium diboride structure)", "metal_structure": "caesium chloride", "model": "A clean film on a clean face, at 0 K. It is strained to a common cell with at least six of its atoms to a layer, and never to a smaller one or a multiple of that, even where the two lattices match, so it usually meets the face at many different sites. The work of adhesion is the work to part them, or twice the metal's surface energy if that is less. The contact angle follows from it by the Young–Dupré equation.", "method": "r²SCAN+rVV10 with PAW at 450 eV, in the DFT code. The learned potential PET-MAD searched for the face's reconstruction and the film's placing, and DFT relaxed the lowest that it found, with the ceramic's lower half held and the film's outer layers rigid. There is no dipole correction. Each material's crystal and surface energy, and an insulator's band edges, were calculated once beforehand, and aren't among this design's timed runs.", "check_against_measurements": {"summary": "The work of adhesion was compared with published wetting, mostly read at second hand (Samsonov 1973, Passerone 2006 and 2007, and others). Nearly all is of liquid drops, whose works were divided by 0.78, the median ratio of the liquids' measured tensions to the calculated surface energies. On 18 pairs, changes were 1.21 J/m² off, against 1.36 for predicting none. All 18 were calculated to wet fully, though 13 were measured at over 90°, perhaps on oxidised faces. Each value is then twice the metal's surface energy, whatever the substrate. With one disputed pair, Cu on TiB₂, the method is no better than predicting no change. The height is unchecked. Those pairs are all on TiB₂, ZrB₂ and HfB₂, so the other borides are unchecked, as are films of Sb, Bi and compounds.", "properties": {"work of adhesion": {"bar": "missed, with an error in a change of 1.21 J/m² where at most 0.45 was allowed, and 55% of signs right where 80% were needed", "least_change_taken_as_resolved": "1.3 J/m²"}}}, "warnings": ["To fit the cell, the film is strained by over 7% in one direction, far more than a thick film would hold. The work to part is that strained film's, while the metal's surface energy, which sets the contact angle and caps the work of adhesion, is the unstrained one.", "The film is perfectly ordered, and none of its elements is let gather at a face. Its contact angle is only formal."], "work_of_adhesion_J_per_m2": 2.18, "work_to_part_J_per_m2": 2.51, "work_to_part_before_sides_relax_J_per_m2": 2.98, "work_to_part_by_PET_MAD_J_per_m2": 2.09, "given_back_as_sides_relax_J_per_m2": {"film": 0.34, "ceramic": 0.13}, "contact_angle_degrees": 0, "metal_surface_energy_J_per_m2": 1.09, "ceramic_surface_energy_mean_of_both_faces_J_per_m2": 2.79, "first_layer_above_highest_ceramic_atom_angstrom": 1.37, "first_layer_to_nearest_ceramic_atom": {"Ag–B": {"least_angstrom": 2.29, "mean_angstrom": 2.37, "film_atoms": 5, "film_atoms_near_the_least": 5, "near_means_within_angstrom": 0.35}, "Ag–Os": {"least_angstrom": 2.78, "mean_angstrom": 2.88, "film_atoms": 5, "film_atoms_near_the_least": 5, "near_means_within_angstrom": 0.35}, "Mg–B": {"least_angstrom": 2.33, "mean_angstrom": 2.6, "film_atoms": 5, "film_atoms_near_the_least": 4, "near_means_within_angstrom": 0.35}, "Mg–Os": {"least_angstrom": 2.73, "mean_angstrom": 2.85, "film_atoms": 5, "film_atoms_near_the_least": 5, "near_means_within_angstrom": 0.35}}, "in_the_top_angstrom_of_a_cell_of_the_bare_face": "3 B and 2 Os", "area_angstrom2": 79.6, "film_principal_strains": [0.0954, -0.0489], "angle_as_laid_between_film_shortest_in_plane_bond_and_face_shortest_repeat_degrees": 18.9, "k_mesh": [4, 3, 1], "crystals": ["OsB₂ is indexed in Pmmn, with a = 2.871 Å, b = 4.674 Å, c = 4.071 Å, as DFT relaxed it. It started from the Crystallography Open Database's entry 1510804, which PET-MAD relaxed first.", "AgMg is indexed in Pm-3m, with a = 3.288 Å, as DFT relaxed it. It started from the Crystallography Open Database's entry 1509456, which PET-MAD relaxed first."], "structure_relaxed_by_PET_MAD": {"cell_angstrom": [[0.0, -8.143, 0.0], [9.779, -4.071, 0.0], [0.0, 0.0, 27.501]], "elements": ["B", "B", "Os", "Os", "B", "B", "B", "B", "Os", "Os", "B", "B", "B", "B", "Os", "Os", "B", "B", "B", "B", "Os", "Os", "B", "B", "B", "B", "Os", "Os", "B", "B", "B", "B", "Os", "Os", "B", "B", "B", "B", "Os", "Os", "B", "B", "B", "B", "Os", "Os", "B", "B", "B", "B", "Os", "Os", "B", "B", "B", "B", "Os", "Os", "B", "B", "B", "B", "Os", "Os", "B", "B", "B", "B", "Os", "Os", "B", "B", "Mg", "Mg", "Mg", "Mg", "Mg", "Ag", "Ag", "Ag", "Ag", "Ag", "Mg", "Mg", "Mg", "Mg", "Mg", "Ag", "Ag", "Ag", "Ag", "Ag", "Mg", "Mg", "Mg", "Mg", "Mg", "Ag", "Ag", "Ag", "Ag", "Ag", "Mg", "Mg", "Mg", "Mg", "Mg", "Ag", "Ag", "Ag", "Ag", "Ag"], "positions_angstrom": [[1.739, -6.596, 5.5], [1.739, -2.525, 5.5], [0.96, -4.596, 5.911], [0.96, -0.524, 5.911], [0.084, -2.508, 5.973], [0.084, -6.579, 5.973], [4.416, -5.528, 6.166], [4.416, -9.6, 6.166], [3.499, -7.491, 6.41], [3.499, -3.419, 6.41], [2.705, -5.504, 6.522], [2.705, -1.433, 6.522], [6.997, -6.61, 6.831], [6.997, -10.682, 6.831], [6.099, -4.656, 7.118], [6.099, -8.727, 7.118], [5.289, -6.652, 7.223], [5.289, -2.581, 7.223], [9.659, -5.504, 7.437], [9.659, -9.575, 7.437], [8.74, -7.497, 7.566], [8.74, -11.568, 7.566], [7.915, -5.505, 7.938], [7.915, -9.576, 7.938], [2.566, -6.662, 8.157], [2.566, -2.591, 8.157], [1.71, -4.686, 8.539], [1.71, -8.757, 8.539], [0.809, -6.654, 8.666], [0.809, -2.583, 8.666], [5.208, -5.542, 8.838], [5.208, -9.614, 8.838], [4.341, -7.51, 9.104], [4.341, -3.438, 9.104], [3.473, -5.542, 9.371], [3.473, -1.471, 9.371], [7.864, -6.672, 9.524], [7.864, -10.743, 9.524], [7.002, -4.711, 9.815], [7.005, -8.782, 9.815], [6.124, -6.678, 10.062], [6.124, -2.608, 10.068], [0.764, -5.551, 10.238], [0.763, -1.481, 10.244], [9.637, -7.523, 10.41], [9.639, -11.594, 10.399], [8.79, -5.558, 10.73], [8.788, -9.619, 10.732], [3.442, -6.687, 10.939], [3.433, -2.621, 10.943], [2.594, -4.723, 11.253], [2.589, -8.788, 11.272], [1.675, -6.693, 11.429], [1.682, -2.625, 11.441], [6.094, -5.592, 11.654], [6.092, -9.653, 11.652], [5.221, -7.569, 11.854], [5.224, -3.478, 11.904], [4.351, -5.584, 12.098], [4.352, -9.647, 12.042], [8.709, -6.703, 12.3], [8.691, -10.779, 12.266], [7.878, -4.71, 12.511], [7.864, -8.783, 12.536], [6.962, -6.693, 12.841], [6.979, -10.776, 12.798], [1.574, -5.615, 12.935], [1.567, -1.519, 12.939], [0.677, -7.587, 13.069], [0.691, -3.547, 13.07], [9.668, -5.587, 13.421], [9.614, -9.664, 13.332], [6.236, -13.029, 14.668], [8.671, -15.416, 15.067], [10.869, -9.708, 15.297], [12.997, -11.783, 14.073], [4.886, -10.367, 14.548], [5.908, -7.694, 14.752], [7.676, -10.038, 15.075], [8.997, -12.551, 15.279], [11.875, -14.492, 15.104], [13.25, -16.814, 14.075], [4.911, -6.218, 17.135], [6.812, -8.65, 17.334], [8.915, -10.935, 17.456], [10.784, -13.403, 17.346], [12.913, -15.921, 17.195], [7.778, -13.973, 17.317], [9.974, -8.095, 17.4], [11.938, -10.594, 17.507], [13.679, -12.967, 16.76], [6.06, -11.48, 17.093], [6.661, -12.869, 19.676], [8.617, -15.312, 19.676], [10.572, -9.612, 19.676], [12.528, -12.055, 19.676], [4.705, -10.426, 19.676], [5.683, -7.576, 19.677], [7.639, -10.019, 19.677], [9.595, -12.462, 19.677], [11.55, -14.905, 19.677], [13.506, -17.347, 19.677], [4.705, -6.355, 22.001], [6.661, -8.798, 22.001], [8.617, -11.24, 22.001], [10.572, -13.683, 22.001], [12.528, -16.126, 22.001], [7.639, -14.09, 22.001], [9.595, -8.39, 22.001], [11.55, -10.833, 22.001], [13.506, -13.276, 22.001], [5.683, -11.648, 22.001]]}, "structure_relaxed_by_DFT": {"cell_angstrom": [[0.0, -8.143, 0.0], [9.779, -4.071, 0.0], [0.0, 0.0, 27.501]], "elements": ["B", "B", "Os", "Os", "B", "B", "B", "B", "Os", "Os", "B", "B", "B", "B", "Os", "Os", "B", "B", "B", "B", "Os", "Os", "B", "B", "B", "B", "Os", "Os", "B", "B", "B", "B", "Os", "Os", "B", "B", "B", "B", "Os", "Os", "B", "B", "B", "B", "Os", "Os", "B", "B", "B", "B", "Os", "Os", "B", "B", "B", "B", "Os", "Os", "B", "B", "B", "B", "Os", "Os", "B", "B", "B", "B", "Os", "Os", "B", "B", "Mg", "Mg", "Mg", "Mg", "Mg", "Ag", "Ag", "Ag", "Ag", "Ag", "Mg", "Mg", "Mg", "Mg", "Mg", "Ag", "Ag", "Ag", "Ag", "Ag", "Mg", "Mg", "Mg", "Mg", "Mg", "Ag", "Ag", "Ag", "Ag", "Ag", "Mg", "Mg", "Mg", "Mg", "Mg", "Ag", "Ag", "Ag", "Ag", "Ag"], "positions_angstrom": [[1.739, -6.596, 5.5], [1.739, -2.525, 5.5], [0.96, -4.596, 5.911], [0.96, -0.524, 5.911], [0.084, -2.508, 5.973], [0.084, -6.579, 5.973], [4.416, -5.528, 6.166], [4.416, -9.6, 6.166], [3.499, -7.491, 6.41], [3.499, -3.419, 6.41], [2.705, -5.504, 6.522], [2.705, -1.433, 6.522], [6.997, -6.61, 6.831], [6.997, -10.682, 6.831], [6.099, -4.656, 7.118], [6.099, -8.727, 7.118], [5.289, -6.652, 7.223], [5.289, -2.581, 7.223], [9.659, -5.504, 7.437], [9.659, -9.575, 7.437], [8.74, -7.497, 7.566], [8.74, -11.568, 7.566], [7.915, -5.505, 7.938], [7.915, -9.576, 7.938], [2.566, -6.662, 8.157], [2.566, -2.591, 8.157], [1.71, -4.686, 8.539], [1.71, -8.757, 8.539], [0.809, -6.654, 8.666], [0.809, -2.583, 8.666], [5.208, -5.542, 8.838], [5.208, -9.614, 8.838], [4.341, -7.51, 9.104], [4.341, -3.438, 9.104], [3.473, -5.542, 9.371], [3.473, -1.471, 9.371], [7.864, -6.672, 9.524], [7.864, -10.743, 9.524], [7.002, -4.699, 9.824], [7.008, -8.77, 9.82], [6.124, -6.664, 10.064], [6.125, -2.597, 10.065], [0.756, -5.565, 10.215], [0.76, -1.496, 10.22], [9.626, -7.535, 10.387], [9.62, -11.608, 10.378], [8.787, -5.566, 10.721], [8.784, -9.625, 10.72], [3.433, -6.683, 10.928], [3.433, -2.613, 10.936], [2.578, -4.71, 11.239], [2.586, -8.775, 11.265], [1.684, -6.689, 11.413], [1.692, -2.618, 11.427], [6.074, -5.562, 11.68], [6.072, -9.63, 11.661], [5.203, -7.542, 11.844], [5.209, -3.449, 11.892], [4.344, -5.567, 12.111], [4.339, -9.622, 12.079], [8.684, -6.703, 12.308], [8.662, -10.774, 12.267], [7.902, -4.7, 12.493], [7.862, -8.777, 12.507], [6.953, -6.679, 12.84], [6.953, -10.76, 12.829], [1.563, -5.624, 12.945], [1.561, -1.524, 12.936], [0.669, -7.585, 13.024], [0.686, -3.539, 13.036], [9.671, -5.608, 13.418], [9.605, -9.669, 13.337], [6.232, -12.994, 14.644], [8.652, -15.413, 15.053], [10.843, -9.664, 15.311], [13.01, -11.751, 14.075], [4.879, -10.332, 14.555], [5.918, -7.676, 14.741], [7.666, -10.052, 15.069], [9.008, -12.532, 15.239], [11.858, -14.497, 15.105], [13.215, -16.826, 14.078], [4.929, -6.207, 17.099], [6.808, -8.629, 17.304], [8.914, -10.934, 17.423], [10.791, -13.402, 17.335], [12.921, -15.911, 17.18], [7.796, -13.934, 17.288], [9.946, -8.087, 17.391], [11.97, -10.616, 17.466], [13.676, -12.98, 16.782], [6.068, -11.464, 17.102], [6.656, -12.876, 19.628], [8.612, -15.319, 19.628], [10.568, -9.619, 19.628], [12.524, -12.062, 19.628], [4.701, -10.433, 19.628], [5.678, -7.583, 19.628], [7.634, -10.026, 19.628], [9.59, -12.469, 19.628], [11.546, -14.912, 19.628], [13.501, -17.354, 19.628], [4.7, -6.362, 21.952], [6.656, -8.805, 21.952], [8.612, -11.247, 21.952], [10.568, -13.69, 21.952], [12.524, -16.133, 21.952], [7.634, -14.097, 21.952], [9.59, -8.397, 21.952], [11.546, -10.84, 21.952], [13.501, -13.283, 21.952], [5.678, -11.654, 21.952]]}, "work_of_adhesion_is_capped": "The calculated work to part is larger than the metal's own work of cohesion, so the work of adhesion is the latter. The work to part is the interface's, and a margin of under about 0.1 J/m² doesn't settle which would break first.", "run_times": ["search of a film's placings with PET-MAD (112 atoms): 98 s on 16 vCPUs (AMD EPYC).", "r²SCAN+rVV10 relaxation of a slab, 5 runs (40 to 112 atoms): 50 to 606 s each on 16 vCPUs (AMD EPYC, Intel Xeon)."]}